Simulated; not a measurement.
{"formula": "CuAsS", "space_group": "Pnma", "property": "Bader charges", "method": {"name": "r²SCAN, with Bader's analysis of the density", "program": "our DFT code", "known_error": "In our tests on over 100 crystals, our DFT code's and VASP's mean charges of an element differed by 0.01 e in the median, and by about 0.3 e at most, in perchlorates, where our DFT code's match a calculation with all the electrons."}, "notes": ["A Bader charge is not an oxidation state: in a salt it's usually smaller, and in an alloy it also counts how the atoms share the space.", "Our own script averages the atoms' charges, and gives any maximum of the density on a bond between two like atoms of a non-metal or metalloid to those atoms.", "Electrons between the atoms, as in an electride, count as an atom's unless the density has a maximum there.", "The remaining notes are on the crystal's structure and ground state.", "r²SCAN puts Cu's and Ag's filled d levels too high, so such a compound's gap is typically 0.6 to 1.1 eV too narrow, and can close."], "structure": {"cell": {"a": 11.339, "b": 3.77, "c": 5.41}, "sites": [["Cu", "4c", 0.1741, 0.25, 0.0671], ["As", "4c", 0.0134, 0.25, 0.3486], ["S", "4c", 0.3317, 0.25, 0.3272]], "relaxed_in": "r²SCAN", "starting_structure": "a measured one from the Crystallography Open Database"}, "values": {"mean_charges_e": {"Cu": 0.48, "As": 0.24, "S": -0.73}, "mean_basin_volumes_Å3": {"Cu": 14.1, "As": 21.3, "S": 22.4}}, "ground_state": {"method": "r²SCAN", "program": "our DFT code", "energy_above_hull_meV_per_atom": 0, "magnetic_order": "none"}, "run_times": {"this_property": ["Our DFT code, r²SCAN single point with Bader charges (12 atoms, 378 k-points): 72 s on 4 vCPUs (Intel Xeon)."]}}